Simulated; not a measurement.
{"formula": "C12H8N2O4S3", "space_group": "P-1", "property": "Bader charges", "method": {"name": "r²SCAN+rVV10, with Bader's analysis of the density", "program": "our DFT code", "known_error": "In our tests on over 100 crystals, our DFT code's and VASP's mean charges of an element differed by 0.01 e in the median, and by about 0.3 e at most, in perchlorates, where our DFT code's match a calculation with all the electrons."}, "notes": ["Sites are numbered by element in the order of the structure's list, and are given only where an element's atoms differ by 0.05 e or more.", "A Bader charge is not an oxidation state: in a salt it's usually smaller, and in an alloy it also counts how the atoms share the space.", "Our own script averages the atoms' charges, and gives any maximum of the density on a bond between two like atoms of a non-metal or metalloid to those atoms.", "The remaining notes are on the crystal's structure and ground state.", "In a crystal of molecules, the gap in r²SCAN+rVV10 was typically 35 to 45% narrower than by G₀W₀ in our tests."], "values": {"mean_charges_e": {"C": 0.02, "H": 0.1, "O": -0.5, "N": 0.32, "S": 0.11}, "charges_of_unlike_sites_e": {"C1": 0.3, "C2": -0.01, "C3": 0.0, "C4": -0.01, "C5": 0.0, "C6": -0.16, "C7": 0.0, "C8": 0.0, "C9": 0.29, "C10": -0.16, "C11": 0.01, "C12": -0.02, "S1": 0.18, "S2": 0.17, "S3": -0.03}, "mean_basin_volumes_Å3": {"C": 10.3, "H": 6.0, "O": 16.0, "N": 6.9, "S": 24.1}}, "structure": {"cell": {"a": 7.734, "b": 7.823, "c": 12.749, "alpha": 72.47, "beta": 75.23, "gamma": 62.25}, "sites": [["C", "2i", 0.0748, 0.2701, 0.4756], ["C", "2i", 0.0762, 0.395, 0.3712], ["C", "2i", 0.115, 0.1757, 0.1435], ["C", "2i", 0.1542, 0.0421, 0.0794], ["C", "2i", 0.1695, 0.3298, 0.0967], ["C", "2i", 0.2233, 0.2014, 0.5427], ["C", "2i", 0.2279, 0.4535, 0.3302], ["C", "2i", 0.2442, 0.0634, 0.9705], ["C", "2i", 0.2604, 0.3514, 0.9871], ["C", "2i", 0.2995, 0.2194, 0.9206], ["C", "2i", 0.3761, 0.2609, 0.4979], ["C", "2i", 0.3787, 0.3837, 0.3939], ["H", "2i", 0.0459, 0.5544, 0.674], ["H", "2i", 0.0443, 0.1584, 0.2286], ["H", "2i", 0.1144, 0.9185, 0.1145], ["H", "2i", 0.1434, 0.4375, 0.1423], ["H", "2i", 0.2313, 0.5518, 0.2498], ["H", "2i", 0.2746, 0.9552, 0.9239], ["H", "2i", 0.4961, 0.2106, 0.5445], ["H", "2i", 0.5006, 0.4253, 0.3628], ["O", "2i", 0.096, 0.8872, 0.3915], ["O", "2i", 0.2163, 0.721, 0.5457], ["O", "2i", 0.2811, 0.6255, 0.0053], ["O", "2i", 0.3792, 0.5458, 0.8447], ["N", "2i", 0.0894, 0.7818, 0.4857], ["N", "2i", 0.3101, 0.5177, 0.9437], ["S", "2i", 0.2109, 0.055, 0.6786], ["S", "2i", 0.4142, 0.2505, 0.7811], ["S", "2i", 0.4658, -0.0013, 0.7331]], "relaxed_in": "r²SCAN+rVV10", "starting_structure": "a measured one from the Crystallography Open Database"}, "ground_state": {"method": "r²SCAN+rVV10", "program": "our DFT code", "energy_above_hull_meV_per_atom": 446, "magnetic_order": "none"}, "notes_on_the_results": {"notes": ["The remaining notes are on the crystal's structure and ground state.", "Its volume ends 7% smaller than in the measured structure from which it began. The calculation leaves out thermal and zero-point expansion."]}, "run_times": {"this_property": ["Our DFT code, r²SCAN+rVV10 single point with Bader charges (58 atoms, 75 k-points): 41 s on 16 vCPUs (Intel Xeon)."]}}